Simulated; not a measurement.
{"property": "adsorption energy", "adsorbate": "SiCl4", "adsorbate_name": "silicon tetrachloride", "adsorbate_formula": "Cl4Si", "surface": "bare hexagonal La₂O₃(0001)", "series": ["Adsorption of the chlorosilanes on bare hexagonal La₂O₃(0001), changing the number of Cl", "Adsorption of the methylchlorosilanes on bare hexagonal La₂O₃(0001), changing the number of Cl", "Adsorption of the compounds SiX4 on bare hexagonal La₂O₃(0001), changing the ligands", "Adsorption of the compounds MCl4 on bare hexagonal La₂O₃(0001), changing the central atom M", "Adsorption of SiCl4 on bare oxides, changing the oxide", "Adsorption of SiCl4 on hexagonal La₂O₃(0001), changing how the surface is ended"], "definition": "The energy of the slab with one adsorbate, less those of the relaxed clean slab and the free adsorbate, so that a negative one means binding. It has no zero-point, thermal or spin–orbit term.", "method": "Plane-wave PAW DFT, with a dipole correction and Gaussian smearing of 0.01 eV, extrapolated to none. r²SCAN+rVV10 relaxed the slabs at a cutoff of 570 eV with the Γ point. rev-vdW-DF2, RPBE-D3, HSE06-D3 and ωB97M-V are self-consistent single points on those structures, at 510 eV (570 for ωB97M-V). D3 is the dftd3 library's, with zero damping for RPBE and Becke–Johnson damping for HSE06. The free adsorbate is in a box, at Γ. The DFT code's cutoffs are the middle of a smooth edge, and its single points have its search for lower electronic states. The slab's runs have no spin, and that with the adsorbate was tested for a magnetic state.", "slab": "The slab was cut from the bulk crystal, with 2 layers of five planes, of which the lowest is held. Its back is bare and relaxed. Its cell has 54 O and 36 La, and one adsorbate on one side, which is 0.83 per nm².", "search": "The learned potential PET-MAD with D3 and another learned potential proposed poses from 208 starts and 48 further moves. DFT took a few steps in 10 trials, and went on to relax 4. The search was for the whole molecule, and didn't look for its reactions, whose products may lie much lower. Starts were put in contact, so a barrier may lie between the gas and a structure here.", "known_errors": "Against 25 measured energies of small molecules on bare MgO, TiO₂ and ZnO, r²SCAN+rVV10 passed our check. It missed them by 0.12 eV on average (20% of their mean), always binding too strongly, and changes between like cases by 0.08 eV (23%). The other methods' errors in the energies were 9% in rev-vdW-DF2, 17% in RPBE-D3, 24% in HSE06-D3 and 19% in ωB97M-V. None of those adsorbates had Cl or Si, so this case counts as unchecked. In 76 adsorptions of molecules on silicon and, less often, its oxide and nitride, mostly weak ones, the mean differences from our values corrected to CCSD(T) were 8% (0.05 eV) for r²SCAN+rVV10, 10% for rev-vdW-DF2, 12% for ωB97M-V, 15% for RPBE-D3 and 17% for HSE06-D3. In 70 random cases, two searches that were at least as thorough as this one differed by over 0.05 eV in five (by up to 1.2 eV, or about 50%), and in a sixth only one of them found a minimum with the molecule whole. So a lower structure is missed in a few per cent or more. In 25 cases, 1.3 to 2 times the area moved the energy by 0.02 eV on average (1%), and 0.19 at most. In 27 cases on nine crystalline faces, a slab half as thick again moved it by 0.01 eV on average (1%) and 0.08 at most, but on rutile TiO₂(110) the thickness moved it by up to 0.3 eV (12%).", "adsorption_energy_eV": {"r²SCAN+rVV10": -1.75, "rev-vdW-DF2": -1.45, "RPBE-D3": -1.15, "HSE06-D3": -2.22, "ωB97M-V": -1.76}, "agreement": "The 5 functionals agree on the sign. They span 1.07 eV, or 61% of r²SCAN+rVV10's value.", "lower_product_from_another_start": {"about": "So in r²SCAN+rVV10 the whole adsorbate is at best metastable. The barrier to this wasn't calculated and may be high, and other products may lie lower.", "binding": "It is split into Cl3Si (bonded to the surface's La and O) and Cl (bonded to the surface's La). Within the adsorbate 1 Si–Cl bond opened. Within the slab 1 La–O bond formed.", "energy_from_the_same_zero_eV": {"r²SCAN+rVV10": -2.82, "rev-vdW-DF2": -2.42, "RPBE-D3": -2.17, "HSE06-D3": -3.23, "ωB97M-V": -2.86}}, "log10_of_the_desorption_rate_per_s": {"about": "Only an estimate, which takes the binding energy for the barrier. Its prefactor of 1e16 per second is assumed, and could be off by two or three powers of ten. Each 0.1 eV of error in the energy is about another, and r²SCAN+rVV10 mostly binds too strongly, so the true rate is probably higher, and may lie outside the range. A reaction may come first.", "150 °C": {"r²SCAN+rVV10": -5, "range_over_the_functionals": [-10, 2]}, "300 °C": {"r²SCAN+rVV10": 1, "range_over_the_functionals": [-4, 6]}}, "in_r²SCAN+rVV10": {"geometry": {"about": "A bond here is a distance within 0.4 Å of the sum of two covalent radii, or 0.3 Å with H.", "binding": "Its Si is bonded to 1 O of the surface; 3 of its Cl are each bonded to 1 La of the surface.", "bonds_to_the_surface": {"adsorbate Si (which had bonds to 4 Cl) to surface O (which had bonds to 3 La)": {"ang": [1.68], "bond_index_ICOBI": [0.72]}, "adsorbate Cl (which had bonds to 1 Si) to surface La (which had bonds to 6 O)": {"ang": [3.02, 3.03, 3.03], "bond_index_ICOBI": [0.29, 0.29, 0.29]}}, "height_of_its_lowest_Si_over_the_outermost_O_ang": 2.26, "its_most_changed_bonds_free_and_adsorbed_ang": {"Si–Cl": [[2.022, 2.177], [2.022, 2.176], [2.022, 2.175], [2.022, 2.134]]}, "largest_move_in_the_slab_but_for_H_ang": {"O": 0.52}, "shortest_distance_to_its_periodic_images_ang": 8.61}, "parts_of_the_energy_eV": {"straining_the_slab": 1.15, "straining_the_adsorbate": 2.42, "joining_the_two_in_those_shapes": -5.32}, "rVV10's_term_within_the_whole_eV": -0.45, "bader_charges_e": {"net_on_the_adsorbate's_atoms": -0.03, "at_its_closest_bonds_before_and_after": {"adsorbate Si (which had bonds to 4 Cl)": [3.03, 3.03], "surface O (which had bonds to 3 La)": [-1.38, -1.56], "adsorbate Cl (which had bonds to 1 Si)": [-0.76, -0.77], "surface La (which had bonds to 6 O)": [2.09, 2.1]}}, "dipole_of_the_free_adsorbate_debye": 0.0, "shift_of_the_vacuum_level_on_adsorption_eV": 1.2, "vibrations": {"about": "Harmonic and unscaled. The slab is fixed but for atoms bonded to the adsorbate (unless 6.5 or more times as heavy as their partner), so some modes are partly the slab's. The zero-point change is with all of it fixed. The adsorbed list has only modes with over 12% of their kinetic energy on the adsorbate, so it may lack the Si–O stretching against the surface, in which mostly the slab's lighter atom moves. Modes against the surface are rough, and those under 100 cm⁻¹ aren't listed.", "free_per_cm": [614, 611, 611, 416, 218, 218, 218, 145, 145], "adsorbed_per_cm": [782, 467, 467, 447, 402, 402, 291, 264, 249, 249, 179, 161, 146, 146, 122, 122, 111, 111], "change_of_zero_point_energy_on_adsorption_eV": 0.02}, "other_relaxed_structures": [{"binding": "3 of its Cl are each bonded to 1 La of the surface; its Si is bonded to 1 O of the surface.", "closest_bonds": ["adsorbate Cl (which had bonds to 1 Si) to surface La (which had bonds to 6 O), 2.95 Å", "adsorbate Cl (which had bonds to 1 Si) to surface La (which had bonds to 6 O), 2.95 Å"], "energy_from_the_same_zero_eV": -1.75}], "structure": {"about": "In Å, from the slab's nearest atom, with z along the outward normal.", "cell_ang": [[11.786, 0.0, 0.0], [-5.893, 10.207, 0.0], [0.0, 0.0, 31.0]], "adsorbate": ["Si 0.00 0.00 1.68", "Cl -0.01 0.00 3.81", "Cl -1.00 1.93 1.70", "Cl 2.17 -0.10 1.70", "Cl -1.17 -1.84 1.70"], "nearest_atoms_of_the_slab": ["O 0.00 0.00 0.00", "La 0.00 2.32 -1.13", "La 2.01 -1.16 -1.13", "La -2.00 -1.16 -1.13", "O -2.02 3.46 -0.99", "O -1.98 -3.48 -0.99", "O 4.01 0.02 -0.99", "O 1.99 -3.38 -0.46", "O 1.94 3.41 -0.46", "O -3.92 -0.03 -0.46"]}}, "orbital_levels_from_the_vacuum_eV": {"about": "A thin slab's edges differ from a thick crystal's, and may be those of either face. An empty level within 1.2 eV of the vacuum is left out.", "r²SCAN+rVV10": {"clean_slab_over_the_whole_zone": {"highest_filled": -5.74, "lowest_empty": -1.34}, "free_adsorbate": {"highest_filled": -8.47, "lowest_empty": -1.39}, "clean_slab_on_the_mesh": {"highest_filled": -5.81, "lowest_empty": -1.34}, "with_the_adsorbate_on_the_mesh": {"highest_filled": -6.94, "lowest_empty": -2.67, "shares_of_those_on_the_adsorbate": [0.01, 0.21]}}, "HSE06": {"clean_slab_over_the_whole_zone": {"highest_filled": -6.36}, "free_adsorbate": {"highest_filled": -9.15, "lowest_empty": -1.26}, "clean_slab_on_the_mesh": {"highest_filled": -6.44}, "with_the_adsorbate_on_the_mesh": {"highest_filled": -7.61, "lowest_empty": -2.35, "shares_of_those_on_the_adsorbate": [0.02, 0.34]}}}, "runs_below": "They are those on the slab with its adsorbate, and any that ran out of memory. The references' had like inputs, and are left out with their warnings. The first steps were stopped after six on purpose, which the DFT code can call a failure.", "run_times": ["relaxations with a learned potential, and not DFT (95 atoms): 16 s on one shared H100.", "search for poses with the learned potential PET-MAD-S 1.6.0 and D3 (95 atoms): 533 s on 16 vCPUs (AMD EPYC).", "r²SCAN+rVV10 first steps from several poses in the DFT code, 4 runs (95 atoms): 112 to 315 s each on 8 vCPUs (AMD EPYC, Intel Xeon).", "r²SCAN+rVV10 relaxation, 4 runs (95 atoms): 38 to 194 s each on 8 vCPUs (AMD EPYC).", "r²SCAN+rVV10 forces at displaced structures, for vibrations, in the DFT code (95 atoms): 1,255 s on 8 vCPUs (AMD EPYC).", "r²SCAN+rVV10 single point, 3 runs (95 atoms): 125 to 177 s each on 8 vCPUs (AMD EPYC).", "rev-vdW-DF2 and RPBE single points, 2 runs (95 atoms): 45 to 55 s each on 8 vCPUs (AMD EPYC).", "HSE06 single point, 2 runs (95 atoms): 12 to 13 s each on one H200.", "ωB97M-V single point, 2 runs (95 atoms): 21 to 22 s each on one H200."]}